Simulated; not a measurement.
{"formula": "NiCu5Ga2", "space_group": "Pbam", "property": "Bader charges", "method": {"name": "r²SCAN, with Bader's analysis of the density", "program": "our DFT code", "known_error": "In our tests on over 100 crystals, our DFT code's and VASP's mean charges of an element differed by 0.01 e in the median, and by about 0.3 e at most, in perchlorates, where our DFT code's match a calculation with all the electrons."}, "notes": ["A Bader charge is not an oxidation state: in a salt it's usually smaller, and in an alloy it also counts how the atoms share the space.", "Our own script averages the atoms' charges, and gives any maximum of the density on a bond between two like atoms of a non-metal or metalloid to those atoms.", "Electrons between the atoms, as in an electride, count as an atom's unless the density has a maximum there."], "values": {"mean_charges_e": {"Ni": -0.22, "Cu": -0.07, "Ga": 0.28}, "mean_basin_volumes_Å3": {"Ni": 12.0, "Cu": 11.7, "Ga": 12.4}}, "structure": {"cell": {"a": 5.153, "b": 10.323, "c": 3.589}, "sites": [["Ni", "2a", 0, 0, 0], ["Cu", "2c", 0, 0.5, 0], ["Cu", "4g", 0.0135, 0.2516, 0], ["Cu", "4h", 0.2408, 0.6276, 0.5], ["Ga", "4h", 0.2327, 0.8801, 0.5]], "relaxed_in": "r²SCAN", "starting_structure": "a calculated one from the Alexandria database"}, "ground_state": {"method": "r²SCAN", "program": "our DFT code", "energy_above_hull_meV_per_atom": 28, "magnetic_order": "none"}, "run_times": {"this_property": ["Our DFT code, r²SCAN single point with Bader charges (16 atoms, 448 k-points): 44 s on 16 vCPUs (Intel Xeon)."]}}